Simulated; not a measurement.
{"formula": "Nd5Fe2B6", "space_group": "R-3m", "property": "electric field gradients and quadrupole couplings", "method": {"name": "r²SCAN", "program": "our DFT code", "known_error": "In our tests on 74 crystals, none a known magnet or with a U, 83 quadrupole couplings lay typically 10% from the measured ones, but small ones can be far off, and in four salts with nearly degenerate d orbitals Fe's Mössbauer splittings were mostly 1.6 to 3 times too large."}, "notes": ["The gradients are for atoms at rest. Vzz is the tensor's principal value of largest size. A coupling is the size of eQVzz/h, for the isotope's tabulated quadrupole moment Q (Stone, IAEA, INDC(NDS)-0833, 2021). A site's number counts its element's sites in the structure's order.", "In our tests on five metals of lanthanides with 4f in the core, each relaxed in both codes, our DFT code's and VASP's gradients at atoms other than the lanthanide and Pt differed by up to a quarter, and small ones and their asymmetries by more.", "Any hyperfine field from the 4f moments of Nd is left out.", "The remaining notes are on the crystal's structure and ground state.", "Nd is calculated as trivalent, with its 4f electrons held in the core, so their moment and levels are left out. Its PAW file is pslibrary's, regenerated with an added f projector that was set by agreement with VASP.", "r²SCAN puts the magnetic metals Cr, Fe and Co too low in energy beside many of their compounds, so one that has been made can seem unstable, most of all where that element is among its competing phases.", "r²SCAN can give a metal moments that are too large, or that the real one lacks, and can choose the wrong order."], "caution": "Some of these results are doubtful; see the notes after them.", "structure": {"cell": {"a": 5.458, "c": 24.889}, "sites": [["Nd", "3a", 0, 0, 0], ["Nd", "6c", 0, 0, 0.2504], ["Nd", "6c", 0, 0, 0.4177], ["Fe", "6c", 0, 0, 0.1205], ["B", "18g", 0.3339, 0, 0.5]], "relaxed_in": "r²SCAN", "starting_structure": "a calculated one from the Materials Project"}, "values": {"sites": {"Nd1": {"Vzz_1e21_V_per_m2": null}, "Nd2": {"Vzz_1e21_V_per_m2": null}, "Nd3": {"Vzz_1e21_V_per_m2": null}, "Fe": {"Vzz_1e21_V_per_m2": 5.25, "asymmetry": 0.16}, "B": {"Vzz_1e21_V_per_m2": 0.49, "asymmetry": 0.03, "Vzz_axis": "at 90° to its shortest bond (to B)", "isotope": "11B", "quadrupole_coupling_size_MHz": 0.477, "highest_NQR_line_MHz": 0.239}}}, "ground_state": {"method": "r²SCAN", "program": "our DFT code", "energy_above_hull_meV_per_atom": 32, "magnetic_order_without_4f_moments": "antiferromagnetic"}, "notes_on_the_results": {"notes": ["In 10²¹ V/m², Vzz comes out as −3.78 (asymmetry 0.07) at Nd1, −22.4 (asymmetry 0.02) at Nd2 and −21.6 (asymmetry 0.01) at Nd3. That isn't given as a value, since the 4f electrons are frozen as a round shell, which leaves out their own gradient.", "Among the atoms of B, Vzz lies along 3 different directions.", "By Löwdin's projections, B's p orbital along the axis of Vzz holds 0.85 electrons, and the two across it 0.86 each on average. These counts move charge from anions to cations, so they compare only between sites with like neighbours, and to about 0.03 electron. In our tests an imbalance of under 0.2 electron followed the gradient poorly.", "At Fe, a coarser mesh of k-points may change the gradient by up to a quarter, or by 0.04 × 10²¹ V/m² where it is small.", "The gradients are those of the magnetic state, whose order, uneven filling of the orbitals or slight distortion can give a site a gradient or an asymmetry that the structure's symmetry forbids. Where it makes a site's atoms differ, the largest is given. Vzz runs from +0.47 to +0.49 at B. An NQR line leaves out the hyperfine field of that order, which would split it.", "The remaining notes are on the crystal's structure and ground state.", "Such an estimate is often off by about 15 meV per atom. The estimate rests on a structure that a learned potential relaxed, and DFT didn't.", "In its magnetic order, a distortion shifts atoms by up to 0.01 Å, which is averaged out in the structure that is given."]}, "run_times": {"this_property": ["Our DFT code, r²SCAN single point with electric field gradients, 2 runs (26 atoms, spin-polarised): 44 s (120 k-points) and 69 s (240 k-points) on 16 vCPUs (AMD EPYC).", "Our DFT code, r²SCAN single point (26 atoms, 256 k-points, spin-polarised): 1.9 min on 16 vCPUs (AMD EPYC).", "Together these used 61 vCPU-minutes."]}}